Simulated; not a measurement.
{"formula": "InAl2SnSe6", "space_group": "C2/c", "property": "Bader charges", "method": {"name": "r²SCAN+rVV10, with Bader's analysis of the density", "program": "our DFT code", "known_error": "In our tests on over 100 crystals, our DFT code's and VASP's mean charges of an element differed by 0.01 e in the median, and by about 0.3 e at most, in perchlorates, where our DFT code's match a calculation with all the electrons."}, "notes": ["Sites are numbered by element in the order of the structure's list, and are given only where an element's atoms differ by 0.05 e or more.", "A Bader charge is not an oxidation state: in a salt it's usually smaller, and in an alloy it also counts how the atoms share the space.", "Our own script averages the atoms' charges, and gives any maximum of the density on a bond between two like atoms of a non-metal or metalloid to those atoms.", "Electrons between the atoms, as in an electride, count as an atom's unless the density has a maximum there.", "The values leave out spin–orbit coupling."], "structure": {"cell": {"a": 12.812, "b": 12.027, "c": 6.751, "beta": 102.54}, "sites": [["In", "4e", 0, 0.2253, 0.25], ["Al", "8f", 0.1863, 0.0876, 0.7992], ["Sn", "4e", 0, 0.6018, 0.25], ["Se", "8f", 0.1207, 0.4084, 0.1448], ["Se", "8f", 0.1348, 0.2537, 0.6132], ["Se", "8f", 0.1334, 0.0785, 0.1156]], "relaxed_in": "r²SCAN+rVV10", "starting_structure": "a calculated one from the Alexandria database"}, "values": {"mean_charges_e": {"In": 1.27, "Al": 2.23, "Sn": 1.17, "Se": -1.15}, "charges_of_unlike_sites_e": {"Se1": -1.05, "Se2": -1.03, "Se3": -1.37}, "mean_basin_volumes_Å3": {"In": 17.2, "Al": 6.4, "Sn": 19.8, "Se": 34.0}}, "ground_state": {"method": "r²SCAN+rVV10", "program": "our DFT code", "energy_above_hull_meV_per_atom": 81, "magnetic_order": "none"}, "run_times": {"this_property": ["Our DFT code, r²SCAN+rVV10 single point with Bader charges (20 atoms, 196 k-points): 41 s on 16 vCPUs (Intel Xeon)."]}}